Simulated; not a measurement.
{"step": "MoOCl3* → MoOCl2* + Cl*", "covered_by": "CH3*, 8 in the cell, or 7.1 a nm²", "face": "Mo(110)", "about": "Part of a network of reactions for the thermal atomic layer deposition of Mo on itself. The slab was cut from the crystal at rev-vdW-DF2's lattice (a = 3.149 Å), and is 6.7 Å thick, with its lowest 50% of atoms held. In rev-vdW-DF2's tests of this slab with Cl, CO and an adatom, a finer k-mesh than the energies' moved an energy of adsorption by up to 0.03 eV (1.5%), a wider cell (where the site was the same) by 0.02 eV (0.8%), and more held layers by 0.02 eV (0.9%), where the percentages are of those energies' mean size. ", "method": "Plane-wave PAW DFT in our DFT code. rev-vdW-DF2 made the structures and vibrations, from starts that learned potentials proposed, and r²SCAN+rVV10, optB88-vdW and RPBE are single points on those structures. optB88-vdW is close kin to rev-vdW-DF2, so their agreement shows little. RPBE has no dispersion, so it binds large fragments too weakly, to the slab and to each other. A star marks what is adsorbed. Energies are electronic, with no zero-point energy unless they say so. PET-MAD ran with D3 dispersion. The slab is Mo64, with its lowest 32 atoms held, in a cell of 1.12 nm² by 25 Å, with a dipole correction. Its k-mesh is 2×2 shifted for structures and 3×3 for energies, which are extrapolated from a Gaussian smearing of 0.2 eV. Each energy had a search for lower electronic states. rev-vdW-DF2's also tested for a magnet, and the other methods have spin only where it found one. In a bond or a structure the slab's atoms are marked (s) and the layer's (l), and z is from the slab's highest atom under the layer alone. Atoms count as bonded within 1.22 times the sum of their covalent radii plus 0.1 Å, and hollows of different stacking aren't told apart. Wavenumbers are with the slab held still, so by the reduced mass the stretch of a bond to one of its atoms is too low, by up to about half where that atom is much the lighter. The layer is held still too, so the stretch of a heavy atom's bond to one of its light atoms can be several times too low. The layer's copies are spectators, and whatever the equation names is added to them. Every structure has that same count, which stay whole on the slab but are arranged anew, and its energy is taken against the layer alone, as its own search arranged it, which needn't be the lowest way. What is added can squeeze the spectators into the rest of a small cell, which can cost more than on a wide face at this coverage. Only a metal atom that is added, bare or in a complex, may bond to spectators, and not if one of its ligands is their like. Any other bond to one counts as another species, and so as another step. Whether such a layer would form, or last at a process's temperature, isn't tested here. Each reactant and product is at its lowest found, in a cell of its own with the whole layer. But MoOCl3* was sought by landing the free molecule, so a lower form may lie behind a barrier. A path may pass through such a form, and the values still count from the given one.", "the_layer_alone_in_rev-vdW-DF2": {"copies_by_their_bonds": {"C to 2 Mo; H to 1 Mo": 3, "C to 3 Mo": 3, "C to 2 Mo": 2}}, "search": "The learned potential PET-MAD began 18 scans and 40 guesses with the bonds half made, tried tops in 64 further arrangements of the spectators, and refined the lowest. DFT tried 3 of its lowest paths, and a lower one may exist. Moves between sites, of the spectators too, are taken to be faster than the step.", "known_errors": ["Against 15 barriers of small molecules on Ru, Rh, Ir and NiAl, derived from measurements (three are those of functionals that match molecular beams, one of them RPBE), the mean absolute error was 0.41 eV (46% of the mean size) in rev-vdW-DF2, 0.50 (55%) in r²SCAN+rVV10, 0.35 (39%) in optB88-vdW and 0.16 (18%) in RPBE. On average rev-vdW-DF2 put the 7 from the gas 0.56 eV (77%) too low, the 5 splittings on the surface 0.29 eV (31%) too low and the 3 recombinations 0.28 eV (22%) too high. In rev-vdW-DF2, 29 differences between them of over 0.2 eV (0.87 on average) were 58% off, and 86% had the right sign. So rev-vdW-DF2 missed our pass mark (0.2 eV and 25%, with differences under 50% off and 85% right in sign). RPBE met it. Trends between faces are barely tested. No measured case had a halogen, a precursor or a large ligand, or was on Mo or a silicide.", "In all 26 whole reactions that were checked against tabulated enthalpies (of metal halides, carbonyls and RuO₄), all four methods put the way from the gaseous precursor to the film too far uphill, by a mean 1.6 to 1.9 eV a molecule (47% to 57% of the mean size). Their spread doesn't show this error, and how it's shared among the steps is unknown.", "That check is of clean faces. Among spectators only two values were checked, water's binding among O on Ru and CO's barrier to burning among O on Rh (with 0.44 of a layer, against the measured 0.5), and the mean absolute error was 0.18 eV (20% of the mean size) in rev-vdW-DF2, 0.33 (37%) in r²SCAN+rVV10, 0.18 (21%) in optB88-vdW and 0.27 (30%) in RPBE. These are too few for a pass.", "A lower arrangement may exist. A fragment that is no step's reactant has seldom had such a start.", "Of 161 random states and tops on covered faces, a search twice as long from another seed found one lower by over 0.1 eV for 29 (18%), by 1.12 eV at most, and only a higher one for 25. It found one for 1 of the 2 that had none.", "In 14 random cases with no spin in the narrower cells, VASP's r²SCAN+rVV10 gave the saddles' heights over their two ends within 0.008 eV of this program's on average (1.0% of their mean size), and 0.04 eV at worst."], "outcome": "The top is a saddle that was converged on DFT's forces, with a negative curvature along its mode. DFT relaxations from its two sides gave the structures before and after it. Those could stop at 0.05 eV/Å, so either may be a shelf and no true minimum. The Mo–Cl distance is already 3.24 Å in the minimum before this saddle, which is past what counts as a bond. ", "top_above_the_reactants_eV": {"covered": {"r²SCAN+rVV10": 1.16, "RPBE": 1.21}, "clean": {"rev-vdW-DF2": 0.2, "r²SCAN+rVV10": 0.24, "optB88-vdW": 0.18, "RPBE": 0.17}}, "top_above_the_free_molecule_eV": {"covered": {"r²SCAN+rVV10": -1.99, "optB88-vdW": -1.57, "RPBE": 1.19, "signs": "differ, but only by RPBE's"}, "clean": {"rev-vdW-DF2": -5.16, "r²SCAN+rVV10": -5.58, "optB88-vdW": -5.1, "RPBE": -3.01}}, "rise_of_the_top_from_the_clean_face_eV": {"r²SCAN+rVV10": 3.58, "optB88-vdW": 3.53, "RPBE": 4.2, "signs": "agree"}, "entrance": "PET-MAD pressed the molecule through the layer onto the slab and lifted it off in several ways, and DFT relaxed only the highest point of the lowest one or two, with the height of its centre held and springs that keep its bonds from stretching far, which can raise it. A point whose layer then moved by over 0.8 Å is passed over, so the easiest way in may be lower. It lay 3.5 Å from the slab, and at -0.38 eV against the free molecule in rev-vdW-DF2. So no clear barrier over the gas was seen, but the potential may hide one further in.", "rates": {"about": "By transition-state theory, at kT/h over the highest in free energy of the top and the two sides, with no tunnelling, diffusion or count of equivalent paths. Where two fragments meet, a constant is per site, and is to be multiplied by both coverages. The adsorbate's atoms vibrate harmonically on a rigid slab, with imaginary modes and those under 50 cm⁻¹ raised to that, which understates the entropy of what is loosely bound. They leave out the layer's own vibrations and the entropy of its arrangements. The products apart have no energy here, so no rise to them is counted.", "°C": [200, 300, 400], "forward": {"rev-vdW-DF2_zero_point_change_to_the_top_eV": -0.01, "rev-vdW-DF2_prefactor_over_the_top_at_300_°C_per_s": "4.5e+12", "log10_rate_constant_per_s": {"rev-vdW-DF2": [1.1, 3.2, 4.6], "r²SCAN+rVV10": [0.3, 2.5, 4.0], "optB88-vdW": [1.1, 3.1, 4.6], "RPBE": [-0.1, 2.2, 3.7], "range": [1.2, 1.0, 0.9], "range_without_RPBE": [0.8, 0.7, 0.6]}}, "from_the_gas": {"about": "Of an ideal gas that is trapped at every collision, and then either leaves or takes this step, on 15 sites a nm². It assumes a free way to where the path begins, which may be a ready hole in the layer, so the real chance may be orders of magnitude lower.", "collisions_per_site_and_s_at_10_Pa": [5500.0, 5000.0, 4600.0], "log10_chance_per_collision_if_the_way_in_is_free": {"rev-vdW-DF2": [0.0, 0.0, 0.0], "r²SCAN+rVV10": [0.0, 0.0, 0.0], "optB88-vdW": [0.0, 0.0, 0.0], "RPBE": [-21.0, -18.6, -16.9], "range": [21.0, 18.6, 16.9], "range_without_RPBE": [0.0, 0.0, 0.0]}}}, "in_rev-vdW-DF2": {"apart": {"MoOCl3*": "Mo to 3 Mo; Cl to 1 Mo; Cl to 2 Mo; O to 3 Mo; Mo to a spectator's C"}, "along_the_path": {"before": {"eV_against_the_top_on_the_structures_mesh": -0.37, "parting_Mo1–Cl3_Å": 3.24, "bonded": "Mo to 4 Mo; Cl to 1 Mo; Cl to 3 Mo; O to 2 Mo"}, "top": {"eV_against_the_top_on_the_structures_mesh": 0.0, "parting_Mo1–Cl3_Å": 3.36, "bonded": "Mo to 4 Mo; Cl to 1 Mo; Cl to 2 Mo; O to 2 Mo"}, "after": {"eV_against_the_top_on_the_structures_mesh": -0.01, "parting_Mo1–Cl3_Å": 3.3, "bonded": "Mo to 4 Mo; Cl to 1 Mo; Cl to 2 Mo; O to 2 Mo"}}, "at_the_top": {"bonds_to_the_slab_Å": {"Mo1–Mo(s)": [2.37, 2.72, 2.94, 3.34], "Cl2–Mo(s)": [2.6], "Cl3–Mo(s)": [2.5, 2.54], "O5–Mo(s)": [2.07, 2.18]}, "own_bonds_Å": {"Mo1–Cl2": 2.38, "Mo1–Cl4": 2.37, "Mo1–O5": 1.91}, "bader_charge_e": -1.74, "bader_charges_e": {"Mo1": 1.06, "Cl2": -0.57, "Cl3": -0.58, "Cl4": -0.58, "O5": -1.06}, "work_function_eV": {"the_layer_alone": 3.7, "with_it": 4.68}, "wavenumbers_cm-1": "61 78 102 118 123 152 180 195 211 231 285 321 329 433 603", "to_the_nearest_spectators_Å": ["O5–H(l) 2.04", "Cl3–H(l) 2.29", "O5–H(l) 2.29"], "structure_Å": "Mo1 0.00 0.00 1.84; Cl2 -0.25 -2.26 2.54; Cl3 -3.16 -1.13 1.95; Cl4 -0.90 1.00 3.78; O5 1.36 1.30 1.50; Mo(s) 1.79 0.21 -0.20; Mo(s) 0.68 2.66 -0.07; Mo(s) -0.18 -2.24 -0.05; Mo(s) -1.14 0.23 -0.23; Mo(s) -2.82 -2.34 -0.22; Mo(s) -3.79 0.28 -0.07; H(l) 2.57 2.84 2.08; H(l) -4.94 -2.57 2.06; H(l) 3.45 1.13 2.44"}}, "doubts": ["Some of these results are doubtful; see the notes after them."], "notes_on_the_results": {"doubts": ["In rev-vdW-DF2 1 of 5 starts of MoOCl3* on the clean face didn't stay as they were. The lowest of those became MoOCl2* + Cl*, 0.23 eV below the given state, which may be short-lived.", "On PET-MAD 60 of 64 starts of MoOCl3* on the clean face broke up, so it may split as it lands. Its state is only the lowest that stayed whole.", "On a rigid slab the saddle has no imaginary mode, so its lowest one is left out of the rates."]}, "run_times": ["a search for a fragment's layers with the learned potential PET-MAD (128 atoms): 2,259 s on 16 vCPUs (AMD EPYC).", "anneals by molecular dynamics, and relaxations with a learned potential, and not DFT (96 atoms): 105 s on one shared H100.", "relaxations with a learned potential, and not DFT (96 atoms): 1 s on one shared H100.", "rev-vdW-DF2 relaxation of a slab in our DFT code, 5 runs (96 atoms): 73 to 271 s each on 16 vCPUs (AMD EPYC, Intel Xeon).", "rev-vdW-DF2 single point on a slab in our DFT code, with a search for lower electronic states, 3 runs (96 to 101 atoms): 22 to 2,711 s each on 16 vCPUs (AMD EPYC, Intel Xeon).", "a search for a fragment's poses with the learned potential PET-MAD (69 atoms): 358 s on 16 vCPUs (AMD EPYC).", "a search for a step's saddles with the learned potential PET-MAD, 2 runs (69 to 101 atoms): 484 to 2,008 s each on 16 vCPUs (AMD EPYC, Intel Xeon).", "a search for a fragment's poses among spectators with the learned potential PET-MAD (101 atoms): 1,293 s on 16 vCPUs (Intel Xeon).", "rev-vdW-DF2 search for a saddle and its ends in our DFT code, with the learned potential PET-MAD choosing the steps, 3 runs (101 atoms): 968 to 5,713 s each on 16 vCPUs (AMD EPYC, Intel Xeon).", "r²SCAN+rVV10 single point on a slab in our DFT code, with a search for lower electronic states, 2 runs (96 to 101 atoms): 133 to 512 s each on 16 vCPUs (AMD EPYC, Intel Xeon).", "optB88-vdW single point on a slab in our DFT code, with a search for lower electronic states, 2 runs (96 to 101 atoms): 44 to 57 s each on 16 vCPUs (AMD EPYC).", "RPBE single point on a slab in our DFT code, with a search for lower electronic states, 2 runs (96 to 101 atoms): 36 to 44 s each on 16 vCPUs (AMD EPYC).", "rev-vdW-DF2 relaxation of a held top in our DFT code, with the learned potential PET-MAD choosing the steps (101 atoms): 61 s on 16 vCPUs (AMD EPYC).", "rev-vdW-DF2 force constants of an adsorbate by finite differences in our DFT code (101 atoms): 674 s on 16 vCPUs (Intel Xeon)."]}